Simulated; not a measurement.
{"formula": "CsCaCl3", "space_group": "Pm-3m", "property": "relaxed structure and ground state", "method": {"name": "BEEF-vdW", "program": "VASP 6.6.1", "in_general": "The crystal is relaxed with density functional theory in VASP, a plane-wave PAW code, using BEEF-vdW, a nonlocal van der Waals functional that was trained on molecules, solids and surfaces, with spin. DFT starts from a learned potential's guess (PET-MAD or PET-OMat) where that lies near the starting structure, and from the starting structure too where the guess goes far. A few collinear magnetic orders are tried wherever a moment survives, and the relaxation keeps the starting symmetry unless such an order lowers it. All this is at 0 K, for perfectly ordered crystals, without zero-point energy, spin–orbit coupling or a Hubbard U. VASP gives the energies, forces and stresses, and our own optimiser moves the atoms and the cell, with the stress corrected for the finite cutoff."}, "structure": {"cell": {"a": 5.524}, "sites": [["Cs", "1a", 0, 0, 0], ["Ca", "1b", 0.5, 0.5, 0.5], ["Cl", "3c", 0, 0.5, 0.5]], "relaxed_in": "BEEF-vdW", "starting_structure": "the ideal cubic perovskite, at the Materials Project's calculated volume", "before_relaxation": {"space_group": "Pm-3m", "cell": {"a": 5.418}, "sites": [["Cs", "1a", 0, 0, 0], ["Ca", "1b", 0.5, 0.5, 0.5], ["Cl", "3c", 0, 0.5, 0.5]]}}, "values": {"volume_Å3_per_atom": 33.71, "density_g_per_cm3": 2.75, "formation_energy_eV_per_atom": -2.497, "band_gap_eV": 5.52, "least_direct_gap_eV": 5.74, "magnetic_order": "none"}, "notes_on_the_results": {"notes": ["Relaxed CsCaCl₃: space group Pm-3m, 5 atoms in the primitive cell, 33.71 Å³ per atom, 2.75 g/cm³", "Neighbours: Cs has 12 Cl at 3.91 Å [CsCl₁₂ cuboctahedron]. Ca has 6 Cl at 2.76 Å [CaCl₆ octahedron]. Cl has 2 Ca at 2.76 Å (180° apart) and 4 Cs at 3.91 Å.", "Formation energy: −2.497 eV per atom, from bcc Cs (space group Im-3m), fcc Ca (space group Fm-3m) and Cl₂ molecules.", "Magnetism: no moments survive from a start with parallel spins.", "Band gap (BEEF-vdW): 5.52 eV, indirect, from R to Γ. The least direct gap is 5.74 eV, at Γ."]}, "run_times": {"this_calculation": ["The learned potential PET-MAD, first guess at the structure, which DFT may not use (5 atoms): 10 s on 4 vCPUs (AMD EPYC).", "VASP, BEEF-vdW single point, 2 runs (5 atoms): 17 s (32 k-points, spin-polarised, light settings) and 31 s (128 k-points) on 16 vCPUs.", "The learned potential PET-OMat, finite-difference Hessian to precondition DFT's relaxation (5 atoms): 11 s on 4 vCPUs (AMD EPYC).", "VASP, BEEF-vdW relaxation (5 atoms, 32 k-points, 2 steps): 38 s on 16 vCPUs (AMD EPYC).", "VASP, BEEF-vdW single point with band energies (5 atoms, 54 k-points, bands at 46 k-points): 63 s on 16 vCPUs (AMD EPYC).", "Together these used 41 vCPU-minutes."]}}